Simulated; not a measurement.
{"formula": "Sc3Pt7Si4", "space_group": "C2/m", "property": "orbital make-up of the electronic states", "method": {"name": "r²SCAN, with Löwdin's projections of the states", "program": "our DFT code", "known_error": "In our tests on 61 crystals, our DFT code and VASP agreed within 0.05 eV on a centre and 1 point on a share nine times in ten, but another choice of orbitals often changes a share by 10 to 60% of itself, and typically moves a centre by 0.1 eV, or by 0.3 for an early metal's d and 0.7 for a metal's p."}, "notes": ["Our DFT code projects the states on free atoms' orbitals, made orthogonal by Löwdin's method, and our own script averages over energy, so counts and shares are approximate.", "A shell's centre is the mean energy of the middle 80% of its filled states, over all its element's atoms, and its marks are the means around their 10% and 90% points. Its count includes its share of the bonds, so a formally empty shell has one too.", "Energies are from the Fermi level, and states are counted down to −12 eV, or −17 for Sc 3d and Si 3p. A shell may have gaps between its marks, so its centre is a mean and needn't be a level. Weight in a distant band can pull a mark far out, and the centre too.", "Densities of states are of both spins, and are converged to about 5%, except beside narrow peaks and in dips. Those at the Fermi level are averaged over about 0.1 eV, so beside a steep edge they take in its tail.", "The rest of the states lies in shells that aren't named, such as most elements' outer s, or in no orbital, as between the atoms. Most metals' empty p shells aren't projected on, so their neighbours' counts and shares take in part of that weight.", "The d shell of Sc is wide enough to take in part of the neighbours' states, so its weight in the filled states and at the Fermi level can be too high.", "These states are calculated without spin–orbit coupling, which would split Pt 5d."], "structure": {"cell": {"a": 15.019, "b": 3.904, "c": 9.152, "beta": 124.03}, "sites": [["Sc", "2a", 0, 0, 0], ["Sc", "4i", 0.329, 0, 0.3335], ["Pt", "2c", 0, 0, 0.5], ["Pt", "4i", 0.1689, 0, 0.4225], ["Pt", "4i", 0.3048, 0, 0.9579], ["Pt", "4i", 0.4917, 0, 0.7323], ["Si", "4i", 0.112, 0, 0.8255], ["Si", "4i", 0.3309, 0, 0.731]], "relaxed_in": "r²SCAN", "starting_structure": "a calculated one from the Alexandria database"}, "values": {"filled_shells": {"Sc 3d": {"electrons_per_atom": 1.8, "centre_eV": -2.71, "lower_mark_eV": -7.0, "upper_mark_eV": -0.3}, "Pt 5d": {"electrons_per_atom": 9.0, "centre_eV": -4.3, "lower_mark_eV": -6.6, "upper_mark_eV": -2.1}, "Si 3p": {"electrons_per_atom": 3.0, "centre_eV": -4.65, "lower_mark_eV": -7.4, "upper_mark_eV": -0.8}}, "states_at_the_fermi_level_per_eV_per_atom": 0.41, "mean_states_per_eV_per_atom_in_ranges_from_the_fermi_level": {"−1.5 to 0 eV": 0.39, "−0.3 to 0 eV": 0.46, "0 to 0.3 eV": 0.32, "0 to 1.5 eV": 0.46}, "shares_at_the_fermi_level_percent": {"Pt 5d": 32, "Sc 3d": 30, "Si 3p": 23, "the rest": 15}, "states_at_the_fermi_level_per_eV_per_atom_of_its_element": {"Sc 3d": 0.57, "Pt 5d": 0.26, "Si 3p": 0.33}}, "ground_state": {"method": "r²SCAN", "program": "our DFT code", "energy_above_hull_meV_per_atom": 27, "magnetic_order": "none"}, "notes_on_the_results": {"notes": ["Within 1.5 eV of the Fermi level the density of states, per eV and atom and averaged over about 0.1 eV, is highest (0.61) at +0.65 eV. Within 1.5 eV of the Fermi level it is lowest (0.24) at −1.35 eV."]}, "run_times": {"this_property": ["Our DFT code, r²SCAN single point with density of states (14 atoms, 10×10×10 k-mesh, 18×18×18 k-mesh for the density of states): 9.0 min on 16 vCPUs (AMD EPYC)."]}}